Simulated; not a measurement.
{"material": "amorphous SiO₂/largely crystalline HfO₂ with an oxide layer of 75% Be and 25% Ca", "family": "dipole layers between amorphous silica and largely crystalline hafnia", "design": {"dopant": "Be", "codopant": "Ca", "share": 25}, "added_cations_1e14_per_cm2": {"Be": 5.44, "Ca": 1.81}, "method": "Learned potentials made this structure. NEP89 quenched the two films, and PET-MAD relaxed them, and then, with every mass set to 25 u, melted the middle of the stack at 5000 K, held it at 3200 K for 4.5 ps, cooled it to 1400 K in 9 ps and then to 100 K, and relaxed it. r²SCAN at 500 eV (PAW, Γ point, dipole correction) then relaxed it for up to 12 steps, towards 0.12 eV/Å. Atoms tagged 0 stayed where the potentials put them, and those tagged 2 moved as one body. The undoped stacks' and crystalline oxides' values were calculated beforehand in the DFT code, with the same PAW files. A threshold shift is the vacuum step of a blank, which is the same stack with a layer of HfO₂, less this stack's.", "check_against_measurements": "This method missed its check: for six elements, differences between mean shifts were 0.32 V off, where 0.25 was allowed and predicting no change gives 0.44. That supports a large change's direction, and not its size. The other quantities are unchecked. No measured shift was compared for Be. No measured shift was compared for Ca.", "limits": "There is no silicon channel, gate metal or fixed charge, and the layer was put at the interface by hand. The potentials have no explicit long-range electrostatics. PET-MAD's energies favour large dipoles more than r²SCAN's do, so it probably exaggerates differences between layers. The slab's free faces can set its gap. The melt's height is fixed by an assumed volume for each oxide, which the added thickness mostly repeats.", "note": "This is one small glass. Its step scatters from glass to glass by 0.6 to 1.2 V, depending on the layer, so only the mean of many is a prediction. A state's shares are as the DFT code divides it among the atoms, and another division would give other shares.", "zero_of_the_shifts": "The blank only adds HfO₂ to HfO₂, which should shift nothing, yet its vacuum step lies 0.26 ± 0.05 V from that of the stack with no layer, for an unknown cause. So the zero of these shifts is unsure by about that much, and those from the blank were mostly more negative than the measured ones. This layer's mean shift is negative from the blank and positive from the stack with no layer, so the calculation doesn't show which way it moves a threshold.", "threshold_shift_of_all_cells_V": {"mean": -0.222, "standard_error": 0.069, "cells": 128, "mean_from_the_stack_with_no_layer": 0.042}, "r2SCAN": {"vacuum_step_hafnia_less_silica_eV": -2.137, "slab_gap_eV": 3.889, "highest_filled_state_shares": {"O": 0.95, "Si": 0.04, "Hf": 0.0, "Be": 0.02, "Ca": 0.0}, "lowest_empty_state_shares": {"O": 0.4, "Si": 0.0, "Hf": 0.6, "Be": 0.0, "Ca": 0.0}, "threshold_shift_V": 0.447, "largest_force_left_eV_per_angstrom": 0.092, "dopants": {"Be": {"effective_coordination_number": 3.27, "oxygen_bond_angstrom": 1.593, "share_of_its_oxygens_on_Si": 0.56, "share_of_its_oxygens_on_Hf": 0.5}, "Ca": {"effective_coordination_number": 4.22, "oxygen_bond_angstrom": 2.299, "share_of_its_oxygens_on_Si": 0.56, "share_of_its_oxygens_on_Hf": 0.67}}, "Si_O_Si_bridges": 40, "oxygens_on_one_Si": 16, "O_O_bonds": 0}, "structure_from_the_learned_potentials": {"cell_angstrom": [10.5, 10.5, 28.0], "elements": "O O O O O O O O O Si O O Si Si O Si Si Si O O O O O O O Si O O O O O Si O O O O O O O O O O Si Si Si O Si O O O Si O O O Si Si O O Si Si Si O Si O Si Si O O Si O Si Si O Hf O O O O O O O Hf Hf O O O Hf Hf O Hf O O O Hf Hf O Hf O O O Hf O O O O O O Hf O O O O Hf O O Hf O Hf Hf O O O O Hf O Hf O O O O O Hf O Hf Hf O Hf Hf O Hf O Hf O O Be O Be Be O Be Ca Be O O Ca O O Be O O", "tags": "1001000100101011101011011101100011011110001100100000001011101111101100002221211212211121211222111111121212112122211111221221121112222212212221221111111111111111", "positions_angstrom": [[2.114, 1.906, 10.449], [7.977, 2.748, 6.938], [0.426, 9.484, 7.52], [2.83, 7.516, 11.422], [2.584, 2.646, 5.81], [4.185, 0.449, 6.272], [9.515, 9.741, 5.334], [1.526, 5.503, 9.903], [2.039, 4.202, 7.837], [7.746, 1.691, 8.133], [0.562, 9.156, 12.007], [6.371, 1.012, 7.677], [2.708, 0.732, 9.515], [0.568, 9.525, 5.894], [7.064, 3.826, 11.669], [5.229, 4.88, 9.675], [0.683, 4.874, 11.17], [9.56, 9.828, 8.308], [6.862, 10.085, 10.115], [1.297, 8.131, 5.396], [8.465, 6.299, 10.124], [4.323, 0.536, 9.793], [8.597, 4.931, 5.696], [8.699, 8.148, 11.932], [7.44, 2.221, 9.654], [2.186, 2.395, 12.015], [0.085, 3.268, 6.308], [0.014, 5.27, 15.223], [8.018, 5.731, 12.572], [8.351, 9.051, 7.552], [9.152, 0.88, 8.138], [5.559, 10.349, 6.93], [3.63, 1.982, 12.619], [0.077, 6.259, 11.872], [2.138, 6.81, 7.572], [2.163, 9.784, 10.077], [9.728, 9.374, 9.814], [6.18, 1.391, 11.818], [9.815, 4.032, 11.035], [9.245, 4.48, 8.28], [2.243, 1.184, 7.963], [7.773, 6.522, 7.648], [9.007, 6.605, 11.639], [4.47, 7.339, 11.622], [9.147, 3.828, 6.772], [1.614, 5.299, 5.514], [6.359, 2.658, 10.786], [8.038, 7.598, 5.311], [1.598, 0.23, 5.561], [6.657, 4.666, 8.907], [1.607, 3.85, 6.318], [4.051, 5.562, 8.83], [10.165, 6.702, 6.676], [6.602, 9.758, 5.79], [9.529, 4.036, 14.931], [1.216, 6.734, 6.237], [2.901, 9.715, 12.776], [5.911, 2.888, 14.876], [5.363, 9.742, 9.703], [2.69, 1.112, 6.393], [6.513, 4.11, 15.662], [1.803, 3.993, 11.997], [9.575, 9.393, 11.408], [4.987, 8.467, 10.608], [2.127, 9.018, 11.534], [8.066, 5.465, 8.828], [4.985, 3.362, 10.224], [8.741, 0.195, 11.93], [8.619, 6.443, 6.275], [5.19, 9.317, 8.161], [2.451, 5.576, 8.585], [8.099, 9.102, 5.941], [5.582, 4.029, 20.872], [4.112, 7.529, 22.259], [2.816, 2.282, 22.634], [1.908, 3.982, 17.039], [5.258, 9.279, 22.685], [5.701, 5.5, 15.536], [9.934, 4.498, 17.983], [8.111, 4.03, 20.682], [4.318, 5.647, 18.542], [6.698, 5.779, 21.163], [1.447, 2.282, 21.159], [1.811, 2.351, 19.098], [6.383, 3.911, 17.352], [2.077, 7.259, 16.864], [1.449, 9.281, 21.157], [4.937, 1.259, 15.64], [0.01, 2.279, 22.686], [3.083, 0.426, 18.532], [0.193, 10.262, 15.072], [2.817, 9.284, 22.632], [2.815, 5.785, 22.633], [4.112, 0.529, 22.262], [8.17, 3.952, 18.596], [1.702, 9.146, 18.802], [0.522, 2.442, 17.414], [7.298, 5.828, 18.956], [1.374, 0.621, 17.341], [6.658, 1.269, 17.016], [8.452, 7.911, 18.405], [2.862, 7.531, 20.675], [4.523, 10.402, 17.131], [5.256, 5.778, 22.685], [10.128, 2.67, 15.636], [8.066, 5.782, 22.638], [4.299, 2.355, 18.176], [3.119, 4.004, 18.627], [0.332, 4.032, 20.873], [4.145, 9.267, 19.212], [0.333, 7.531, 20.872], [0.01, 9.281, 22.685], [9.362, 7.53, 22.265], [6.816, 9.331, 18.91], [6.872, 2.346, 19.168], [5.923, 6.22, 17.37], [10.12, 7.418, 17.426], [0.824, 9.188, 16.755], [4.11, 4.028, 22.263], [8.112, 0.531, 20.68], [4.79, 7.861, 17.281], [8.068, 2.283, 22.64], [8.113, 7.53, 20.68], [2.036, 0.296, 14.28], [1.765, 5.779, 19.033], [6.699, 2.281, 21.165], [7.378, 7.492, 16.908], [5.156, 0.19, 14.046], [8.109, 4.382, 15.691], [2.861, 0.531, 20.676], [5.584, 0.531, 20.873], [9.364, 0.529, 22.263], [0.333, 0.531, 20.869], [1.447, 5.782, 21.159], [3.128, 7.516, 18.578], [5.258, 2.28, 22.689], [6.7, 9.28, 21.162], [7.901, 0.581, 18.431], [5.586, 7.53, 20.871], [9.362, 4.03, 22.266], [8.067, 9.283, 22.637], [0.741, 5.767, 17.026], [2.859, 4.031, 20.678], [0.009, 5.781, 22.687], [8.679, 4.078, 12.125], [5.375, 5.87, 11.043], [4.887, 1.128, 12.777], [5.874, 2.417, 17.958], [9.266, 9.744, 17.857], [7.314, 0.33, 11.319], [4.398, 8.439, 14.845], [5.203, 9.256, 18.06], [4.948, 7.292, 13.108], [9.125, 3.482, 13.485], [9.518, 1.264, 13.788], [2.46, 9.296, 15.567], [3.036, 1.602, 15.393], [6.659, 5.305, 11.97], [1.085, 1.588, 12.934], [9.284, 2.102, 18.39]]}, "structure_after_r2SCAN": {"cell_angstrom": [10.5, 10.5, 28.0], "elements": "O O O O O O O O O Si O O Si Si O Si Si Si O O O O O O O Si O O O O O Si O O O O O O O O O O Si Si Si O Si O O O Si O O O Si Si O O Si Si Si O Si O Si Si O O Si O Si Si O Hf O O O O O O O Hf Hf O O O Hf Hf O Hf O O O Hf Hf O Hf O O O Hf O O O O O O Hf O O O O Hf O O Hf O Hf Hf O O O O Hf O Hf O O O O O Hf O Hf Hf O Hf Hf O Hf O Hf O O Be O Be Be O Be Ca Be O O Ca O O Be O O", "tags": "1001000100101011101011011101100011011110001100100000001011101111101100002221211212211121211222111111121212112122211111221221121112222212212221221111111111111111", "positions_angstrom": [[2.2, 2.015, 10.401], [7.977, 2.748, 6.938], [0.426, 9.484, 7.52], [2.84, 7.596, 11.474], [2.584, 2.646, 5.81], [4.185, 0.449, 6.272], [9.515, 9.741, 5.334], [1.52, 5.569, 9.888], [2.039, 4.202, 7.837], [7.746, 1.691, 8.133], [0.593, 9.239, 12.045], [6.371, 1.012, 7.677], [2.74, 0.779, 9.505], [0.568, 9.525, 5.894], [7.119, 3.876, 11.672], [5.234, 4.912, 9.687], [0.697, 4.954, 11.162], [9.56, 9.828, 8.308], [6.875, 10.116, 10.135], [1.297, 8.131, 5.396], [8.458, 6.326, 10.118], [4.353, 0.574, 9.774], [8.597, 4.931, 5.696], [8.72, 8.218, 11.926], [7.461, 2.241, 9.65], [2.238, 2.521, 11.947], [0.085, 3.268, 6.308], [0.276, 5.541, 15.153], [8.023, 5.811, 12.569], [8.351, 9.051, 7.552], [9.152, 0.88, 8.138], [5.559, 10.349, 6.93], [3.64, 2.057, 12.643], [0.077, 6.329, 11.861], [2.138, 6.81, 7.572], [2.172, 9.872, 10.124], [9.748, 9.412, 9.828], [6.219, 1.453, 11.811], [9.849, 4.086, 11.034], [9.245, 4.48, 8.28], [2.243, 1.184, 7.963], [7.773, 6.522, 7.648], [9.007, 6.676, 11.62], [4.482, 7.406, 11.632], [9.147, 3.828, 6.772], [1.614, 5.299, 5.514], [6.408, 2.717, 10.781], [8.038, 7.598, 5.311], [1.598, 0.23, 5.561], [6.657, 4.666, 8.907], [1.607, 3.85, 6.318], [4.051, 5.562, 8.83], [10.165, 6.702, 6.676], [6.602, 9.758, 5.79], [9.809, 4.276, 14.9], [1.216, 6.734, 6.237], [2.983, 9.832, 12.784], [6.161, 3.256, 14.841], [5.384, 9.773, 9.693], [2.69, 1.112, 6.393], [6.814, 4.454, 15.633], [1.864, 4.11, 11.969], [9.612, 9.463, 11.424], [4.99, 8.493, 10.58], [2.161, 9.114, 11.584], [8.066, 5.465, 8.828], [5.01, 3.4, 10.263], [8.779, 0.269, 11.949], [8.619, 6.443, 6.275], [5.19, 9.317, 8.161], [2.451, 5.576, 8.585], [8.099, 9.102, 5.941], [5.942, 4.436, 20.802], [4.473, 7.936, 22.189], [3.177, 2.689, 22.564], [2.251, 4.387, 16.97], [5.619, 9.686, 22.615], [6.092, 5.888, 15.457], [10.292, 4.877, 17.941], [8.472, 4.437, 20.612], [4.66, 6.059, 18.485], [7.059, 6.186, 21.092], [1.808, 2.689, 21.089], [2.164, 2.766, 19.035], [6.634, 4.313, 17.318], [2.423, 7.605, 16.761], [1.81, 9.688, 21.087], [5.162, 1.64, 15.628], [0.371, 2.686, 22.616], [3.396, 0.809, 18.476], [0.49, 10.577, 15.056], [3.178, 9.69, 22.562], [3.176, 6.192, 22.563], [4.473, 0.936, 22.192], [8.505, 4.34, 18.499], [2.033, 9.52, 18.76], [0.867, 2.838, 17.361], [7.644, 6.236, 18.875], [1.643, 0.999, 17.353], [6.982, 1.672, 16.941], [8.776, 8.294, 18.338], [3.223, 7.938, 20.604], [4.852, 10.808, 17.121], [5.618, 6.185, 22.614], [10.476, 2.938, 15.578], [8.427, 6.189, 22.568], [4.631, 2.75, 18.106], [3.465, 4.413, 18.553], [0.692, 4.438, 20.802], [4.468, 9.65, 19.168], [0.694, 7.938, 20.802], [0.371, 9.688, 22.615], [9.724, 7.937, 22.194], [7.136, 9.733, 18.844], [7.206, 2.744, 19.097], [6.264, 6.62, 17.294], [10.453, 7.787, 17.388], [1.106, 9.574, 16.724], [4.472, 4.435, 22.192], [8.473, 0.937, 20.61], [5.13, 8.26, 17.218], [8.429, 2.689, 22.569], [8.474, 7.936, 20.61], [2.358, 0.654, 14.246], [2.105, 6.18, 18.958], [7.06, 2.688, 21.094], [7.723, 7.886, 16.832], [5.178, 0.449, 14.08], [8.435, 4.598, 15.772], [3.222, 0.938, 20.606], [5.945, 0.938, 20.802], [9.725, 0.936, 22.193], [0.694, 0.937, 20.798], [1.808, 6.189, 21.088], [3.456, 7.901, 18.502], [5.619, 2.686, 22.619], [7.061, 9.687, 21.092], [8.223, 0.983, 18.351], [5.947, 7.936, 20.801], [9.723, 4.437, 22.196], [8.428, 9.69, 22.567], [1.062, 6.132, 16.922], [3.22, 4.438, 20.608], [0.37, 6.188, 22.617], [8.735, 4.166, 12.14], [5.381, 5.907, 11.057], [4.946, 1.254, 12.751], [6.201, 2.816, 17.893], [9.578, 10.125, 17.793], [7.354, 0.383, 11.315], [4.54, 8.658, 14.804], [5.531, 9.651, 18.026], [4.999, 7.397, 13.101], [9.274, 3.676, 13.512], [9.685, 1.414, 13.787], [2.782, 9.75, 15.622], [3.275, 2.025, 15.418], [6.678, 5.352, 11.968], [1.167, 1.715, 12.878], [9.607, 2.5, 18.317]]}, "run_times": ["melt and quench of 2 cells with the learned potential PET-MAD, 64 runs (160 atoms): 3,147 to 11,234 s each on 4 vCPUs (AMD EPYC, Intel Xeon).", "r²SCAN relaxation, 128 runs (160 atoms): 100 to 1,109 s each on 16 vCPUs (AMD EPYC, Intel Xeon).", "HSE06 single point, 4 runs (160 atoms): 388 to 697 s each on 16 vCPUs (AMD EPYC, Intel Xeon)."]}